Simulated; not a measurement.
{"material": "amorphous In₈₄Sn₆Ga₅Zn₅ oxide", "nominal_atomic_percent": {"Ga": 2.0, "In": 33.53, "O": 60.08, "Sn": 2.4, "Zn": 2.0}, "how_its_cells_were_made": "The learned potential PET-MAD-S 1.6 cooled 6 melts of about 102 atoms (starting temperature 3000 to 3400 K) at 71 to 590 K/ps, with its pressure corrected to DFT's, to 45% of their starting temperature, and then to 300 K in a few ps. VASP, in r²SCAN+rVV10 without spin, then relaxed each glass's atoms and volume at 0 K. Springs kept the hot anions from pairing. So fast a quench leaves more disorder than a real glass has, and the composition may really crystallise or unmix.", "cell": "Number 2 of 6. One cell's values scatter about the glass's.", "atoms_in_the_cell": {"Ga": 2, "In": 34, "O": 62, "Sn": 3, "Zn": 2}, "structure": {"method": "A learned potential's quench, last relaxed in r²SCAN+rVV10 by our DFT code.", "cubic_cell_side_angstrom": 11.064, "positions_angstrom": {"Ga": [[2.78, 7.18, 9.83], [0.02, 5.05, 4.41]], "In": [[6.59, 0.95, 4.08], [5.28, 8.89, 4.48], [6.81, 5.61, 2.89], [3.36, 1.21, 5.74], [3.64, 4.71, 4.4], [11.0, 8.13, 7.56], [3.8, 2.25, 1.82], [2.06, 0.25, 8.56], [0.18, 2.66, 7.92], [6.04, 8.52, 9.63], [1.13, 2.23, 3.84], [9.25, 6.96, 10.21], [5.58, 5.91, 6.85], [8.99, 5.51, 6.74], [1.69, 7.78, 3.91], [6.04, 5.06, 10.34], [8.61, 3.16, 9.52], [10.18, 10.9, 2.57], [5.63, 10.9, 7.31], [8.55, 0.65, 6.94], [8.86, 10.37, 10.04], [0.38, 10.63, 5.71], [9.12, 2.78, 3.92], [7.92, 8.62, 6.72], [3.32, 8.5, 7.05], [1.62, 5.54, 1.17], [5.37, 1.93, 9.32], [0.38, 1.85, 0.4], [7.45, 1.97, 1.23], [0.72, 9.22, 0.3], [9.48, 4.74, 1.35], [4.25, 7.33, 1.75], [9.56, 7.67, 3.74], [2.79, 3.58, 9.87]], "O": [[0.72, 9.31, 2.4], [10.5, 1.09, 4.54], [5.3, 1.75, 5.53], [7.11, 4.59, 7.16], [3.82, 1.13, 7.83], [8.46, 1.09, 2.83], [2.29, 7.76, 0.5], [9.7, 3.94, 8.01], [8.64, 6.42, 2.32], [9.1, 7.19, 8.06], [3.79, 4.88, 6.55], [5.26, 10.71, 9.5], [4.17, 10.14, 5.98], [0.06, 8.68, 4.98], [7.96, 2.01, 5.45], [6.07, 10.28, 3.15], [10.49, 8.68, 9.79], [2.66, 7.1, 5.66], [8.83, 9.31, 2.68], [1.59, 4.15, 8.24], [9.76, 9.95, 6.91], [2.03, 0.24, 4.52], [2.91, 5.95, 2.8], [4.73, 3.9, 9.15], [1.52, 4.27, 5.17], [0.91, 1.01, 2.17], [8.24, 5.16, 10.51], [8.34, 7.15, 5.36], [1.26, 1.93, 9.6], [7.92, 3.79, 2.42], [5.48, 5.66, 1.18], [0.23, 6.45, 3.25], [10.86, 5.88, 0.25], [5.15, 8.95, 0.56], [9.46, 4.5, 5.01], [10.4, 10.92, 0.36], [5.62, 5.27, 4.55], [5.75, 2.12, 2.44], [2.05, 3.39, 0.89], [6.83, 2.87, 10.53], [9.47, 1.19, 8.78], [0.03, 6.21, 6.35], [10.9, 3.7, 2.95], [7.4, 10.98, 0.47], [9.6, 2.8, 0.32], [3.47, 8.68, 3.31], [3.04, 5.54, 10.59], [1.2, 1.29, 6.82], [7.81, 8.39, 10.97], [7.42, 9.69, 8.47], [3.18, 2.71, 3.8], [3.95, 8.35, 9.03], [3.95, 1.69, 10.82], [1.51, 9.64, 7.36], [3.68, 0.14, 1.85], [1.73, 7.05, 8.3], [6.15, 7.73, 2.83], [7.1, 10.43, 5.83], [5.61, 7.96, 6.38], [2.23, 10.35, 10.38], [6.07, 6.58, 8.91], [6.81, 1.55, 7.88]], "Sn": [[7.07, 9.29, 1.68], [4.07, 10.65, 0.03], [1.88, 5.54, 6.87]], "Zn": [[2.32, 10.39, 2.84], [6.51, 2.98, 6.41]]}}, "density": {"method": "The volume that VASP's r²SCAN+rVV10 gave after the learned potential's quench.", "known_error": "It was 4% from the measured density (root mean square) in 45 oxide glasses and dense films.", "g_per_cm3": 6.77}, "thermal_conductivity": {"method": "Calculated by the harmonic theory of Allen and Feldman, in r²SCAN+rVV10 without spin, by our plane-wave PAW DFT code. That relaxed the cell's atoms again at its volume, to 0.003 eV/Å, and found its force constants by perturbation theory, at 500 eV and Γ. They were interpolated to 4×4×4 wavevectors, with the long-ranged forces of the Born charges. A mode's diffusivity sums its couplings to the others by the heat flux, and we gave that sum's delta function a Gaussian's standard deviation of 0.96 meV, which is four spacings of the lower half of the modes. The modes have Bose–Einstein statistics, and the structure is frozen at every temperature. Anharmonicity, the long free paths of sound waves, any electrons' heat and a film's interfaces are left out.", "known_error": "It usually reads low, and it failed its check on films. For about 55 bulk oxide glasses at room temperature, it gave a median 0.8 of the measured value, and 0.65 to 1.1 for eight in ten. About a quarter of those were measured as diffusivities, which we multiplied by our own heat capacities. For 19 oxide and nitride films the median was 0.8 too, but that range was 0.5 to 1.6, and it predicted the changes between one laboratory's films no better than assuming none. In–Zn and In–Ga–Zn oxides read 0.45 to 0.75, and no oxide of Hf or Zr could be checked. Other temperatures are nearly unchecked, and the cold values can be much lower still, as Si₃N₄'s was at 100 K.", "at_300_k_w_per_m_k": 0.792, "along_x_y_and_z_at_300_k_w_per_m_k": [0.823, 0.779, 0.773], "by_temperature_w_per_m_k": {"100 K": 0.45, "150 K": 0.588, "200 K": 0.683, "250 K": 0.748, "300 K": 0.792, "400 K": 0.844, "500 K": 0.872, "600 K": 0.888}}, "dielectric_response": {"method": "Perturbation theory in r²SCAN+rVV10 by our DFT code, on a shifted 2×2×2 mesh, with the ions' part from the harmonic modes at Γ. One soft mode can dominate that part in a cell.", "known_error": "These weren't themselves checked against measurements. In 356 oxide cells both constants were a median 2% above those of a method in VASP, whose static constant erred by about 25% against measured oxides. That one was 1.6 to 1.8 times too high for five of nine films with much La or Zr, and only 0.4 to 0.6 of the four highest measured constants, those of Nb₂O₅, SrTa₂O₆, LaLuO₃ and a bismuth borate.", "electronic_dielectric_constant": 4.57, "static_dielectric_constant": 17.4, "mean_born_charges_e": {"Ga": 2.81, "In": 3.27, "O": -2.15, "Sn": 4.01, "Zn": 2.13}}, "notes_on_the_results": {"remarks": ["1 of the 6 melts showed Bragg peaks at first, and ended amorphous only when cooled again, faster."]}, "run_times": ["r²SCAN+rVV10 relaxation, perturbation theory with a field and Allen–Feldman sums in our DFT code (103 atoms): 837 s on 16 vCPUs (AMD EPYC)."]}